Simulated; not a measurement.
{"formula": "AgCrSnS4", "space_group": "Imma", "property": "dielectric response", "method": {"name": "r²SCAN finite displacements for the vibrations and the Born charges, by forces and Berry phases, and PBEsol+U (U = 2.8 eV on Cr) perturbation theory for the electronic permittivity, at 0 K, in its magnetic order", "program": "dft", "known_error": "In our tests on magnetic insulators, nearly all with a U, PBEsol's electronic permittivity on its own structures was typically 17% above the measured one (17 crystals, whose mean errors ran from 5 to 40%), and in CrN, where it stood in as it does here, both permittivities were about 35% above those of one measured film."}, "notes": ["The indices and the reflectance, at normal incidence, hold well below the gap and above the vibrations, and the polarisability is by Clausius and Mossotti's relation. A single permittivity is a mean over directions, and the single index and the reflectance follow from the mean electronic permittivity. The principal indices are listed lowest first, and the birefringence is their spread.", "Tensors have x along a and y in the plane of a and b, and a Born tensor is that of the atom at its site's listed position, with a row for each direction of the field. An element's sites are numbered in the structure's order.", "The listed frequencies are harmonic, at Γ and transverse, with each degenerate set given once. Stability away from Γ wasn't calculated.", "The values leave out spin–orbit coupling.", "The remaining notes are on the crystal's structure and ground state.", "r²SCAN can choose the wrong magnetic order, or give one to a crystal that really has none."], "caution": "Some of these results are doubtful; see the notes after them.", "structure": {"cell": {"a": 7.307, "b": 7.547, "c": 10.439}, "sites": [["Ag", "4e", 0, 0.25, 0.6419], ["Cr", "4c", 0.25, 0.25, 0.25], ["Sn", "4a", 0, 0, 0], ["S", "8h", 0, 0.0354, 0.2434], ["S", "8i", 0.2403, 0.25, 0.0166]], "relaxed_in": "r²SCAN", "starting_structure": "a calculated one from the Materials Project"}, "values": {"static_permittivity": 14.3, "electronic_permittivity": 10.2, "ionic_permittivity": 4.07, "refractive_index": 3.19, "principal_refractive_indices": [3.15, 3.189, 3.24], "birefringence": 0.09, "reflectance_below_the_gap": 0.274, "electronic_polarisability_Å3_per_formula_unit": 25.9, "static_permittivity_tensor": [[13.5, 0, 0], [0, 15.2, 0], [0, 0, 14.1]], "electronic_permittivity_tensor": [[10.2, 0, 0], [0, 9.92, 0], [0, 0, 10.5]], "born_charges_e": [{"site": "Ag", "mean": 0.87, "tensor": [[0.81, 0, 0], [0, 0.9, 0], [0, 0, 0.9]]}, {"site": "Cr", "mean": 2.04, "tensor": [[2.98, 0, 0.7], [0, 1.24, 0], [0.71, 0, 1.9]]}, {"site": "Sn", "mean": 3.95, "tensor": [[3.11, 0, 0], [0, 4.93, 1.6], [0, 1.62, 3.81]]}, {"site": "S1", "mean": -1.58, "tensor": [[-1.95, 0, 0], [0, -1.49, -0.33], [0, -0.52, -1.3]]}, {"site": "S2", "mean": -1.85, "tensor": [[-1.5, 0, -0.26], [0, -2.04, 0], [-0.17, 0, -2.01]]}], "infrared_active_frequencies_cm-1": [77, 77, 79, 82, 104, 138, 184, 186, 200, 238, 254, 258, 285, 287, 289, 295, 337, 348, 354, 366], "permittivity_that_each_adds": [0.35, 0.07, 0.0, 0.02, 0.13, 0.11, 0.75, 0.49, 0.02, 0.25, 0.17, 0.35, 0.0, 0.36, 0.46, 0.32, 0.08, 0.08, 0.04, 0.0], "other_optical_frequencies_cm-1": [71, 73, 78, 85, 162, 204, 214, 222, 236, 245, 259, 261, 262, 266, 284, 312, 315, 325, 366], "highest_polar_longitudinal_frequency_cm-1": 366}, "ground_state": {"method": "r²SCAN", "program": "dft", "energy_above_hull_meV_per_atom": 0, "magnetic_order": "antiferromagnetic"}, "notes_on_the_results": {"notes": ["Perturbation theory here doesn't take r²SCAN with spin, so the electronic permittivity is PBEsol+U's, on the same structure. HSE06 gave no electronic permittivity. The response to a field didn't converge with the k-points of our usual mesh, and no finer one was run. So PBEsol stood in for HSE06, with a U of 2.8 eV on Cr. In our tests PBEsol+U's value was 8 to 34% above HSE06's in seven magnets, and 81% in one with a narrow gap, so it doesn't compare well with another crystal's in HSE06.", "Of the 4.07 that the ions add to the mean permittivity, 0.75 comes from the vibration at 184 cm⁻¹ (kinetic energy 35% Sn, 24% S, 22% Cr and 19% Ag), 0.49 from that at 186 cm⁻¹ (47% Sn, 22% Cr and 21% S) and 0.46 from that at 289 cm⁻¹ (53% S and 47% Cr). The lowest vibration that adds 0.1 or more is at 77 cm⁻¹ (45% Ag, 43% Sn and 11% S), and adds 0.35. The polar vibrations' mean frequency, weighted by what each adds and taken over inverse squares, is 161 cm⁻¹.", "The lowest optical vibration's kinetic energy is 98% Ag, and the highest one's 94% S.", "With so narrow a gap the electronic permittivity can be far off.", "The structure's symmetry forbids piezoelectricity.", "For comparison, the crystal was relaxed again and calculated wholly in PBEsol, with a U of 2.8 eV on Cr. Its volume there is 2.0% smaller. Its gap on the k-mesh is then 0.68 eV. That gives a mean electronic permittivity of 10.25 and a static one of 13.9, with the lowest vibration at 68 cm⁻¹. That relaxation, and any run in PBEsol with phonons or Berry phases, count in this record's times, but not in its values.", "A separate calculation in HSE06, on the structure that is given, and free to go on to a finer k-mesh, gave a mean electronic permittivity of 7.61.", "The remaining notes are on the crystal's structure and ground state.", "Without a U, the gap in r²SCAN of a compound with moments on an open d shell can be several times too narrow."]}, "run_times": {"this_property": ["r²SCAN finite-difference Γ-point phonons with their ground state (28 atoms, 36 k-points, spin-polarised): 6.0 min on 16 vCPUs (AMD EPYC).", "r²SCAN single point with Berry-phase polarisation, 16 runs (28 atoms, 100 k-points, spin-polarised): 25 to 93 s each on 16 vCPUs, summing to 18 min.", "HSE06 single point (28 atoms, 3×3×3 k-mesh, spin-polarised): 1.8 min on 16 vCPUs (Intel Xeon).", "HSE06 DFPT permittivity and Born charges with their ground state (28 atoms, 3×3×3 k-mesh, spin-polarised): 8.2 h on 32 vCPUs (AMD EPYC).", "PBEsol+U single point (28 atoms, 24 k-points, spin-polarised): 23 s on 4 vCPUs (AMD EPYC).", "PBEsol+U single point, 3 runs (28 atoms, spin-polarised): from 14 s to 18 s (both of those: 72 k-points) on 16 vCPUs (AMD EPYC), summing to 49 s.", "PBEsol+U single point with band energies, 4 runs (28 atoms, 72 k-points, spin-polarised): from 15 s (bands at 4 k-points) to 57 s (bands at 72 k-points) on 16 vCPUs (AMD EPYC), summing to 2.0 min.", "PBEsol+U DFPT permittivity and Born charges with their ground state (28 atoms, 72 k-points, further k-points of its own for the field's response, spin-polarised): 3.6 min on 16 vCPUs (AMD EPYC).", "PBEsol+U relaxation (28 atoms, 36 k-points, spin-polarised, 5 steps): 16 s on 16 vCPUs (AMD EPYC).", "PBEsol+U DFPT Γ-point phonons, permittivity and Born charges with their ground state (28 atoms, 72 k-points, 245-point k-mesh for the density and further k-points of its own for the field's response, spin-polarised): 13 min on 32 vCPUs (Intel Xeon).", "Together these used 280 vCPU-hours."]}}